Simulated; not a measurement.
{"formula": "Sm2CoGa8", "space_group": "P4/mmm", "property": "orbital make-up of the electronic states", "method": {"name": "r²SCAN, with Löwdin's projections of the states", "program": "our DFT code", "known_error": "In our tests on 61 crystals, our DFT code and VASP agreed within 0.05 eV on a centre and 1 point on a share nine times in ten, but another choice of orbitals often changes a share by 10 to 60% of itself, and typically moves a centre by 0.1 eV, or by 0.3 for an early metal's d and 0.7 for a metal's p."}, "notes": ["Our DFT code projects the states on free atoms' orbitals, made orthogonal by Löwdin's method, and our own script averages over energy, so counts and shares are approximate.", "A shell's centre is the mean energy of the middle 80% of its filled states, over all its element's atoms, and its marks are the means around their 10% and 90% points. Its count includes its share of the bonds, so a formally empty shell has one too.", "Energies are from the Fermi level, and states are counted down to −12 eV, or −17 for Sm 5d, Ga 4s and Ga 4p. A shell may have gaps between its marks, so its centre is a mean and needn't be a level. Weight in a distant band can pull a mark far out, and the centre too.", "Densities of states are of both spins, and are converged to about 5%, except beside narrow peaks and in dips. Those at the Fermi level are averaged over about 0.1 eV, so beside a steep edge they take in its tail.", "The rest of the states lies in shells that aren't named, such as most elements' outer s, or in no orbital, as between the atoms. Most metals' empty p shells aren't projected on, so their neighbours' counts and shares take in part of that weight.", "The d shell of Sm is wide enough to take in part of the neighbours' states, so its weight in the filled states and at the Fermi level can be too high.", "The remaining notes are on the crystal's structure and ground state.", "Sm is calculated as trivalent, with its 4f electrons held in the core, so their moment and levels are left out. Its PAW file is pslibrary's, regenerated with an added f projector that was set by agreement with VASP.", "r²SCAN puts the magnetic metals Cr, Fe and Co too low in energy beside many of their compounds, so one that has been made can seem unstable, most of all where that element is among its competing phases."], "values": {"filled_shells": {"Sm 5d": {"electrons_per_atom": 2.6, "centre_eV": -2.8, "lower_mark_eV": -6.8, "upper_mark_eV": -0.7}, "Co 3d": {"electrons_per_atom": 8.0, "centre_eV": -1.74, "lower_mark_eV": -3.2, "upper_mark_eV": -0.8}, "Ga 4s": {"electrons_per_atom": 1.1, "centre_eV": -6.28, "lower_mark_eV": -9.3, "upper_mark_eV": -2.8}, "Ga 4p": {"electrons_per_atom": 1.9, "centre_eV": -3.33, "lower_mark_eV": -8.0, "upper_mark_eV": -0.9}}, "states_at_the_fermi_level_per_eV_per_atom": 0.35, "mean_states_per_eV_per_atom_in_ranges_from_the_fermi_level": {"−1.5 to 0 eV": 0.54, "−0.3 to 0 eV": 0.31, "0 to 0.3 eV": 0.35, "0 to 1.5 eV": 0.38}, "shares_at_the_fermi_level_percent": {"Ga 4p": 44, "Sm 5d": 20, "Co 3d": 19, "Ga 4s": 15, "the rest": 3}, "states_at_the_fermi_level_per_eV_per_atom_of_its_element": {"Sm 5d": 0.39, "Co 3d": 0.72, "Ga 4s": 0.072, "Ga 4p": 0.21}}, "structure": {"cell": {"a": 4.244, "c": 11.161}, "sites": [["Sm", "2g", 0, 0, 0.3044], ["Co", "1a", 0, 0, 0], ["Ga", "2e", 0, 0.5, 0.5], ["Ga", "2h", 0.5, 0.5, 0.3017], ["Ga", "4i", 0, 0.5, 0.1133]], "relaxed_in": "r²SCAN", "starting_structure": "a calculated one from the Materials Project"}, "ground_state": {"method": "r²SCAN", "program": "our DFT code", "energy_above_hull_meV_per_atom": 42, "magnetic_order_without_4f_moments": "none"}, "notes_on_the_results": {"notes": ["Within 1.5 eV of the Fermi level the density of states, per eV and atom and averaged over about 0.1 eV, is highest (1.02) at −1.45 eV. It stays above half of that from −2.73 to −0.83 eV, which reaches beyond those 1.5 eV. Within 1.5 eV of the Fermi level it is lowest (0.29) at −0.40 eV."]}, "run_times": {"this_property": ["Our DFT code, r²SCAN single point with density of states (11 atoms, 324 k-points, 1,536-point k-mesh for the density of states): 23 s on 16 vCPUs (AMD EPYC)."]}}